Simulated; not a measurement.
{"formula": "Ag2Ga2GeO6", "space_group": "C2/m", "property": "elastic stiffness", "method": {"name": "r²SCAN, from the stresses under strains of about 1% with the atoms relaxed, at 0 K", "program": "dft", "known_error": "In our tests of r²SCAN on semiconductors and insulators without moments, the bulk modulus was typically 6% from the measured one (167 crystals), and the shear modulus 4%, mostly too high (57)."}, "notes": ["The constants are the independent ones, in Voigt's notation, with x along a and y in the plane of a and b.", "The first three moduli are a polycrystal's, as Hill's means of Reuss's and Voigt's bounds, and they give the sound speeds and the Debye temperature. The hydrostatic bulk modulus is a single crystal's, in the limit of zero pressure. The minimum conductivity is Cahill's estimate of what vibrations alone would carry in the same solid fully disordered, at high temperature, and isn't the crystal's.", "An elastically stable crystal can still have unstable vibrations.", "The remaining notes are on the crystal's structure and ground state.", "r²SCAN puts Cu's and Ag's filled d levels too high, so such a compound's gap is typically 0.8 to 1.5 eV too narrow, and can close."], "caution": "Some of these results are doubtful; see the notes after them.", "values": {"bulk_modulus_GPa": 125, "shear_modulus_GPa": 37.1, "young_modulus_GPa": 101, "poisson_ratio": 0.36, "elastically_stable": true, "elastic_constants_GPa": {"C11": 256, "C12": 88.9, "C13": 37.6, "C22": 258, "C23": 48.2, "C33": 290, "C44": 6.1, "C55": 5.8, "C66": 85.0, "C15": 0.9, "C25": 4.7, "C35": 13.1, "C46": 1.2}, "density_g_per_cm3": 6.26, "hydrostatic_bulk_modulus_GPa": 121, "bulk_modulus_bounds_GPa": [121, 128], "shear_modulus_bounds_GPa": [12.9, 61.4], "universal_anisotropy_index": 19, "bulk_over_shear_modulus": 3.35, "young_moduli_along_x_y_z_GPa": [224, 221, 253], "linear_compressibilities_along_x_y_z_per_TPa": [2.58, 2.58, 3.12], "longitudinal_sound_speed_km_per_s": 5.27, "transverse_sound_speed_km_per_s": 2.44, "mean_sound_speed_km_per_s": 2.74, "debye_temperature_K": 351, "minimum_lattice_thermal_conductivity_W_per_m_K": 1.0}, "structure": {"cell": {"a": 5.076, "b": 8.806, "c": 6.344, "beta": 101.43}, "sites": [["Ag", "4g", 0, 0.1659, 0], ["Ga", "4h", 0, 0.3377, 0.5], ["Ge", "2c", 0, 0, 0.5], ["O", "4i", 0.3538, 0, 0.6552], ["O", "8j", 0.1175, 0.1634, 0.3379]], "relaxed_in": "r²SCAN", "starting_structure": "a calculated one from the Alexandria database"}, "ground_state": {"method": "r²SCAN", "program": "dft", "energy_above_hull_meV_per_atom": 53, "magnetic_order": "none"}, "notes_on_the_results": {"notes": ["The crystal is so anisotropic that its polycrystal's shear modulus, and what follows from that, is only a rough guide."]}, "run_times": {"this_property": ["r²SCAN relaxation in a fixed cell for the elastic constants, 9 runs (11 atoms, 144 k-points): from 9 s to 16 s (both of those: 4 steps) on 16 vCPUs (AMD EPYC), summing to 1.9 min."]}}